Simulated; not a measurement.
{"subject": "Segregation of S in place of Co to the Σ5 (310)[001] symmetric tilt boundary of CoSi2 (fluorite)", "series": ["Guests in place of Co at the Σ5 (310)[001] symmetric tilt boundary of CoSi2 (fluorite), in which the guest changes", "S in place of Co at the grain boundaries of CoSi2 (fluorite), in which the boundary changes"], "method": "Plane-wave PAW r²SCAN, at a cutoff of 510 eV, with no spin–orbit coupling, zero-point energy or entropy. The periodic cell has 174 sites and one guest for every 0.89 nm² of the boundary, 8.4 Å from its images. Its size is fixed, and its second boundary, whose atoms are held, is 12.4 Å away. The learned potential PET-MAD proposed forms at the boundary from 78 starts. r²SCAN relaxed 8 of those forms, mostly the likeliest to be lowest. The perfect crystal, in a cell of 96 sites, was searched likewise. Throughout, the perfect crystal included, the guest replaces one Co atom. It may prefer another sort of site, which isn't compared here. A guest beside a vacancy wasn't tried, and a large one may lie lower there. Relaxations ran to 0.015 eV/Å, looser than the program's default, on 4 k-points with a Gaussian smearing of 0.25 eV. Each energy is a single point on 26 k-points, at a smearing of 0.15 eV, with a search for lower electronic states, extrapolated to no smearing. In those the program solves a few k-points and interpolates to the rest, which isn't its default, and the search's trials take a coarser mesh. The other cells' meshes are about as dense. The other methods are such single points on r²SCAN's lowest structures, scaled to their own volume of CoSi2: PBEsol (390 eV, lengths × 0.9993) and RPBE (390 eV, lengths × 1.0144). Neighbours are an element's atoms up to 1.25 times as far as its nearest. A segregation energy is a form's energy less that of the guest's lowest form in the perfect crystal, so a negative one means that the boundary binds it. The perfect crystal's lowest form was also relaxed in r²SCAN in a cell of 324 sites. That changes its lowest energy by -0.10 eV in r²SCAN, and the segregation energies count from there. PBEsol and RPBE take r²SCAN's change. Whether the guest would dissolve or precipitate isn't tested.", "known_errors": "In our tests on 6 cases in conducting compounds, twice the area moved the lowest segregation energy by 0.03 eV on average (3% of the mean size, and at most 0.05 eV), and the change in the work of separation by 0.02 eV on average (2% of the mean size, and at most 0.03 eV). Harder searches on other potentials found a form over 0.05 eV lower, in the bulk or at the boundary, in 1 of 20 random cases, and on the faces in 1 of 20. The wider cells were of NiAl, RuAl and TiN, the searches were in those, ZrN and TaN, and neither had a silicide or an antisite. ", "lab_check": "Too few measurements could be compared to pass or fail our segregation energies in conducting compounds. Against the only one, a loosely measured free energy in NiAl, r²SCAN bound the guest too strongly, by 438% of the measured size.", "clean_boundary": {"method": "r²SCAN", "crystal": "fluorite", "sigma": 5, "disorientation_deg": 36.87, "energy_J_m2": 1.29, "excess_volume_A": 0.22, "work_of_separation_J_m2": 3.41, "roomiest_hole_radius_A": 2.49, "roomiest_hole_radius_in_the_bulk_A": 2.3, "repeat_in_coincidence_cells": 2, "found_by": "A search of 6,984 trials on interatomic potentials, ranked by the learned PET-MAD, varied the grains' slide, the boundary's number of atoms and its repeat, at the crystal's composition. r²SCAN relaxed the lowest candidates, and this is the lowest of those that ended soundly, or the simplest that ties with it. Another form lies within 3% of its energy."}, "doubts": ["Some of these results are doubtful; see the notes after them."], "in_the_perfect_crystal": [{"form": "in place of Co", "r²SCAN": {"site_without_the_guest": {"neighbours": "8 Si at a mean 2.30 Å", "Voronoi_volume_A3": 10.6}, "guest_to_neighbours_A": {"Si": [2.51, 2.51, 2.51, 2.51, 2.51, 2.51, 2.51, 2.51]}, "guest_Voronoi_volume_A3": 13.7, "largest_move_of_the_host_A": 0.21, "guest_Bader_charge_e": -1.42}}], "at_the_boundary": [{"form": "in place of Co, 0.2 Å from the plane", "such_places_per_nm2": 1.12, "note": "The guest has moved to a site of the host's other element, or that element has taken its own, so this is more than one defect.", "r²SCAN": {"site_without_the_guest": {"neighbours": "7 Si at a mean 2.30 Å and 2 Co at a mean 2.50 Å", "Voronoi_volume_A3": 10.7}, "guest_off_that_site_A": 2.34, "guest_to_neighbours_A": {"Si": [2.18, 2.46, 2.59], "Co": [2.18, 2.23]}, "guest_Voronoi_volume_A3": 16.0, "largest_move_of_the_host_A": 2.1, "guest_Bader_charge_e": -1.12, "segregation_energy_eV": -0.72}}, {"form": "in place of Co, on the plane", "such_places_per_nm2": 1.12, "r²SCAN": {"site_without_the_guest": {"neighbours": "6 Si at a mean 2.44 Å and 4 Co at a mean 2.58 Å", "Voronoi_volume_A3": 12.4}, "guest_off_that_site_A": 0.66, "guest_to_neighbours_A": {"Si": [2.26, 2.29, 2.58, 2.68], "Co": [2.28, 2.34]}, "guest_Voronoi_volume_A3": 14.9, "largest_move_of_the_host_A": 0.4, "guest_Bader_charge_e": -1.12, "segregation_energy_eV": -0.38}}, {"form": "in place of Co, 1.3 Å from the plane", "such_places_per_nm2": 1.12, "r²SCAN": {"site_without_the_guest": {"neighbours": "7 Si at a mean 2.31 Å and 1 Co at a mean 2.64 Å", "Voronoi_volume_A3": 11.1}, "guest_off_that_site_A": 0.83, "guest_to_neighbours_A": {"Si": [2.21, 2.22, 2.26, 2.6, 2.65]}, "guest_Voronoi_volume_A3": 15.8, "largest_move_of_the_host_A": 0.51, "guest_Bader_charge_e": -1.53, "segregation_energy_eV": -0.23}}, {"form": "in place of Co, 2.0 Å from the plane", "such_places_per_nm2": 1.12, "r²SCAN": {"site_without_the_guest": {"neighbours": "7 Si at a mean 2.30 Å and 2 Co at a mean 2.76 Å", "Voronoi_volume_A3": 10.9}, "guest_off_that_site_A": 0.38, "guest_to_neighbours_A": {"Co": [2.17], "Si": [2.33, 2.43, 2.47, 2.49, 2.52, 2.71, 2.75]}, "guest_Voronoi_volume_A3": 13.1, "largest_move_of_the_host_A": 0.36, "guest_Bader_charge_e": -1.36, "segregation_energy_eV": -0.17}}, {"form": "in place of Co, 2.0 Å from the plane", "such_places_per_nm2": 1.12, "r²SCAN": {"site_without_the_guest": {"neighbours": "8 Si at a mean 2.35 Å and 3 Co at a mean 3.41 Å", "Voronoi_volume_A3": 11.2}, "guest_to_neighbours_A": {"Si": [2.34, 2.41, 2.48, 2.48, 2.57, 2.58, 2.9]}, "guest_Voronoi_volume_A3": 15.0, "largest_move_of_the_host_A": 0.7, "guest_Bader_charge_e": -1.36, "segregation_energy_eV": 0.0}}, {"form": "in place of Co, 0.9 Å from the plane (the roomiest site)", "such_places_per_nm2": 1.12, "r²SCAN": {"site_without_the_guest": {"neighbours": "6 Si at a mean 2.31 Å and 3 Co at a mean 2.86 Å", "Voronoi_volume_A3": 12.8}, "guest_off_that_site_A": 1.26, "guest_to_neighbours_A": {"Si": [2.1, 2.35, 2.46], "Co": [2.17, 2.2]}, "guest_Voronoi_volume_A3": 14.0, "largest_move_of_the_host_A": 0.69, "guest_Bader_charge_e": -1.27, "segregation_energy_eV": 0.03}}, {"form": "in place of Co, 0.3 Å from the plane", "such_places_per_nm2": 1.12, "r²SCAN": {"site_without_the_guest": {"neighbours": "9 Si at a mean 2.47 Å", "Voronoi_volume_A3": 12.7}, "guest_off_that_site_A": 0.7, "guest_to_neighbours_A": {"Si": [2.28, 2.32, 2.33, 2.61, 2.84]}, "guest_Voronoi_volume_A3": 16.3, "largest_move_of_the_host_A": 0.4, "guest_Bader_charge_e": -1.39, "segregation_energy_eV": 0.32}}, {"form": "in place of Co, 2.8 Å from the plane (the tightest site)", "such_places_per_nm2": 1.12, "r²SCAN": {"site_without_the_guest": {"neighbours": "8 Si at a mean 2.30 Å", "Voronoi_volume_A3": 10.5}, "guest_to_neighbours_A": {"Si": [2.38, 2.39, 2.41, 2.44, 2.56, 2.58, 2.62, 2.76]}, "guest_Voronoi_volume_A3": 13.8, "largest_move_of_the_host_A": 0.38, "guest_Bader_charge_e": -1.45, "segregation_energy_eV": 1.37}}], "lowest_form": {"segregation_energy_eV": {"r²SCAN": -0.38, "PBEsol": -0.31, "RPBE": -0.33}, "agreement": "The methods agree on the sign. In r²SCAN, PBEsol and RPBE the boundary binds the guest. They span 0.07 eV, or 18% of the largest."}, "cohesion": {"method": "The cell is parted at a weak cut, though not the weakest, by 13 Å of vacuum, with a dipole correction, and relaxed. The change in the work of separation is the guest's energy on the faces less that in its lowest form at the boundary (Rice and Wang's measure), so a positive one strengthens it and a negative one embrittles it. This is ideal brittle parting, with no plasticity, and it matters only as far as the guest gathers there. r²SCAN relaxed 5 of the potential's forms on the faces.", "lab_check": "Too few measurements could be compared to pass or fail our changes to cohesion in conducting compounds. r²SCAN had the right sign for 0 of 2 guests that mechanical tests find to strengthen NiAl's boundaries, or for 2 of 2 with the guest left where the cut finds it. No other compound was checked.", "doubts": ["Some of these results are doubtful; see the notes after them."], "with_the_guest_in_its_lowest_form_on_or_just_under_either_face": {"form": "in place of Co, in the outermost plane of a face that ends in Co and Si", "r²SCAN": {"site_without_the_guest": {"neighbours": "4 Si at a mean 2.26 Å"}, "guest_off_that_site_A": 0.42, "guest_to_neighbours_A": {"Si": [2.27, 2.29, 2.67, 2.69]}, "largest_move_of_the_host_A": 0.22, "guest_Bader_charge_e": -1.19, "change_in_work_function_eV": 0.14, "segregation_energy_eV": -3.77}, "change_in_work_of_separation_eV_per_guest": {"r²SCAN": -3.38, "PBEsol": -3.29, "RPBE": -3.1}, "at_this_coverage": {"r²SCAN": {"J_m2": -0.61, "percent_of_the_clean_work": -17.8}}, "agreement": "The methods agree on the sign. In r²SCAN, PBEsol and RPBE it lowers the work of this parting, which may not be the easiest. They span 0.28 eV, or 8% of the largest."}, "with_the_guest_left_where_that_cut_finds_it": {"form": "0.4 Å beyond the outermost plane of a face that ends in Co and Si, with one Co site left empty on the other face", "r²SCAN": {"site_without_the_guest": {"neighbours": "6 Si at a mean 2.48 Å and 2 Co at a mean 2.45 Å"}, "guest_to_neighbours_A": {"Co": [2.12, 2.14], "Si": [2.37]}, "largest_move_of_the_host_A": 0.21, "guest_Bader_charge_e": -0.76, "change_in_work_function_eV": 0.27, "segregation_energy_eV": -3.58}, "change_in_work_of_separation_eV_per_guest": {"r²SCAN": -3.2, "PBEsol": -3.01, "RPBE": -2.98}, "at_this_coverage": {"r²SCAN": {"J_m2": -0.57, "percent_of_the_clean_work": -16.8}}, "agreement": "The methods agree on the sign. In r²SCAN, PBEsol and RPBE it lowers the work of this parting, which isn't the easiest. They span 0.22 eV, or 7% of the largest."}, "notes_on_the_results": {"doubts": ["In r²SCAN and RPBE, on the faces, the cell without the guest is magnetic, which may be an artefact.", "So its faces are metastable, and the value of a guest that disturbs them is unsure by up to about 0.6 eV."]}}, "structure": {"about": "The lowest form at the boundary, relaxed in r²SCAN, in Å, from the guest outwards. The boundary is normal to z.", "cell": [[10.631, 0.0, 0.0], [0.0, 8.405, 0.0], [0.0, 0.0, 24.816]], "atoms": "S 0.00 0.00 0.00; Si 0.18 1.80 1.36; Co 1.39 0.09 -1.80; Si 0.16 1.96 -1.18; Co 1.35 -0.14 1.91; Si 2.17 -1.40 -0.01; Si -2.60 -0.66 -0.11; Si 0.40 -2.97 0.12; Co -1.44 -2.48 -1.13; Si 0.02 -1.60 -2.79; Co -1.46 -2.59 1.35; Si 2.68 1.62 1.31; Si -2.72 1.60 1.26; Si -2.70 1.80 -1.12; Si 0.01 -1.82 2.96; Si 2.66 1.93 -1.17; Co 1.36 3.35 0.18; Si 0.05 0.90 -3.59; Co 3.73 0.30 -0.12; Si 0.00 0.65 3.74; Co -1.32 2.35 2.84; Co -1.28 2.59 -2.69; Si 2.68 -1.56 -2.77; Si -2.63 -1.60 -2.85; Si 2.61 -1.83 2.87; Co -3.87 -0.26 1.93; Co -3.88 0.08 -1.95; Si -2.68 -1.88 3.07; Si -3.26 -3.12 0.09; Si 0.01 -4.06 -1.99; Si 2.68 0.94 -3.58; Si -2.61 0.93 -3.65; Si 2.63 0.63 3.74; Si -2.63 0.64 3.74; Si -0.06 4.16 2.14; Co -1.28 -0.75 -4.47; Co 4.03 -2.26 -1.04; Co -1.31 -1.01 4.65; Si 4.04 -2.83 1.07; Co 1.38 -3.28 -3.58; Si -4.97 -0.98 -0.11; Si 2.72 -4.03 -1.81; Si 2.61 3.96 2.11; Co -4.10 3.21 0.18; Si -2.68 4.04 2.12; Si -2.66 -4.17 -2.00; Co 1.35 -3.54 3.77; Co 4.01 2.30 2.96; Co 4.02 2.67 -2.75; Si 0.00 3.18 4.61; Si 5.28 1.41 1.27; Si 0.03 3.44 -4.45; Si -5.30 1.72 -1.18; Co 1.36 1.76 -5.25; Co 1.32 1.48 5.42; Si 0.05 -2.45 -5.29; Co 4.01 -0.73 -4.44; Si 0.01 -2.71 5.46; Co 3.99 -1.04 4.51; Si 0.05 0.08 -6.12; Si -5.27 -1.59 -2.78; Si -2.62 3.16 4.63; Si -2.61 3.43 -4.47; Si 2.67 3.17 4.63; Si 2.70 3.46 -4.45; Si -5.25 -1.87 2.90; Co -3.99 -3.33 -3.59; Si 0.02 -0.18 6.31; Si -2.64 -2.45 -5.28; Si 2.69 -2.43 -5.29; Si -5.25 0.61 3.73; Si -5.27 0.94 -3.62; Co -4.01 -3.60 3.80; Si 2.68 -2.71 5.45; Si -2.64 -2.73 5.47; Si -2.65 0.06 -6.12; Si 2.69 0.08 -6.14; Si 2.66 -0.21 6.23; Co -3.96 1.77 -5.30; Si -5.24 3.88 2.11; Si -2.64 -0.20 6.32; Co -3.95 1.46 5.43; Si -5.31 -4.08 -1.79; Co 1.36 -1.60 -7.00; Si 0.04 2.60 -6.94; Co 1.35 -1.87 7.13; Co -1.29 -4.12 -6.13; Si 0.03 2.32 7.16; Co -1.31 4.00 6.31; Si -5.31 3.13 4.65; Si -5.30 3.44 -4.46; Si -5.30 -2.43 -5.28; Si 2.69 2.61 -6.95; Si -2.63 2.60 -6.98; Co -1.31 0.88 -7.76; Si 2.67 2.31 7.11; Si -2.64 2.31 7.16; Si 5.31 -2.72 5.45; Si -5.30 0.09 -6.15; Co -1.31 0.63 8.03; Co -3.97 -1.62 -6.97; Si -5.30 -0.22 6.24; Co -3.97 -1.89 7.12; Co 4.02 -4.12 -6.14; Co 4.00 4.00 6.30; Si 0.02 -3.28 -7.82; Si 0.00 -0.78 -8.66; Si 0.01 -3.55 7.98; Co 3.98 0.93 -7.86; Si -2.62 -3.28 -7.82; Co 3.99 0.61 7.90; Si 0.07 -1.02 8.82; Si 2.70 -3.27 -7.80; Si -2.63 -0.79 -8.64; Si 2.67 -3.56 7.93; Si 2.63 -0.73 -8.70; Si -2.62 -3.55 8.00; Si -5.30 2.60 -6.99; Si -5.28 2.31 7.13; Si 2.71 -1.09 8.78; Si -2.70 -1.02 8.80; Co 1.39 3.46 -8.64; Si 0.07 1.74 -9.31; Co 1.40 3.20 8.85; Si 0.11 1.44 9.59; Si -2.64 1.70 -9.44; Co -1.30 -2.49 -9.59; Si -5.30 -3.28 -7.82; Si 2.65 1.73 -9.53; Si 2.71 1.46 9.61; Co -3.96 3.45 -8.68; Si -5.28 -0.75 -8.65; Co -1.31 -2.64 9.73; Si -5.27 -3.60 7.95; Si -2.66 1.39 9.75; Co -3.95 3.17 8.87; Si 5.28 -1.10 8.76; Co 1.21 0.14 -10.47; Co 3.99 -2.41 -9.51; Co 1.46 -0.21 10.55; Co 4.01 -2.90 9.66; Si -5.26 1.73 -9.49; Si -5.31 1.47 9.54; Co -3.99 0.06 -10.34; Si 0.02 4.17 -10.33; Si 0.04 4.05 10.45; Co -4.17 -0.22 10.47; Si 0.10 -1.76 -11.13; Co -1.15 2.24 -11.09; Si 2.62 -4.03 -10.34; Si 0.12 -1.91 11.28; Si -2.58 4.19 -10.34; Co -1.17 2.30 11.23; Si -2.59 4.05 10.48; Si -2.68 -1.58 -11.15; Si 2.68 -1.56 -11.16; Si 2.73 3.84 10.68; Si 2.64 -2.08 11.20; Si -2.68 -1.73 11.28; Si -5.20 -4.01 -10.35; Co 4.09 2.03 11.39; Si -0.24 0.37 12.31; Si 4.07 2.70 -11.35; Si 5.31 -1.60 -11.16; Si -5.26 3.86 10.67; Si -5.22 -2.09 11.21; Co -2.58 0.53 12.33; Si 2.25 1.04 -12.38; Si 0.63 2.88 -12.33; Co 3.99 -0.53 12.06; Co 1.40 -3.42 -12.24; Si -2.96 2.81 -12.30; Si -4.82 0.89 -12.33; Co -3.89 -3.48 -12.28"}, "notes_on_the_results": {"doubts": ["A form at the boundary that relaxed about 0.3 eV lower isn't counted, since in it the guest or a host's atom moved to the other element's site."]}, "run_times": ["relaxations with the learned potential PET-MAD, which propose the guest's sites, 3 runs (96 to 174 atoms): 84 to 1,148 s each on 16 vCPUs (AMD EPYC).", "r²SCAN relaxation, 17 runs (96 to 174 atoms): 70 to 786 s each on 8 vCPUs (AMD EPYC, Intel Xeon).", "r²SCAN single point, with a search for lower electronic states, in the DFT code, 4 runs (96 atoms): 340 to 477 s each on 8 vCPUs (AMD EPYC).", "PBEsol stresses of the perfect crystal, for its lattice, in the DFT code (3 atoms): 6 s on 16 vCPUs (AMD EPYC).", "PBEsol single point, with a search for lower electronic states, in the DFT code, 2 runs (96 atoms): 176 to 187 s each on 8 vCPUs (AMD EPYC).", "RPBE stresses of the perfect crystal, for its lattice, in the DFT code (3 atoms): 6 s on 16 vCPUs (AMD EPYC).", "RPBE single point, with a search for lower electronic states, in the DFT code, 2 runs (96 atoms): 163 to 268 s each on 8 vCPUs (AMD EPYC).", "r²SCAN single point, with a search for lower electronic states, in the DFT code, 11 runs (174 atoms): 43 to 155 s each on one H200.", "r²SCAN single point, with a search for lower electronic states, in the DFT code (174 atoms): 952 s on 16 vCPUs (Intel Xeon).", "PBEsol single point, with a search for lower electronic states, in the DFT code, 3 runs (174 atoms): 26 to 44 s each on one H200.", "PBEsol single point, with a search for lower electronic states, in the DFT code, 2 runs (174 atoms): 22 to 47 s each on one H100.", "RPBE single point, with a search for lower electronic states, in the DFT code, 3 runs (174 atoms): 21 to 51 s each on one H200.", "RPBE single point, with a search for lower electronic states, in the DFT code, 2 runs (174 atoms): 25 to 54 s each on one H100.", "r²SCAN relaxation (174 atoms): 28 s on one H200.", "r²SCAN relaxation, 7 runs (174 atoms): 608 to 2,259 s each on 16 vCPUs (AMD EPYC, Intel Xeon).", "r²SCAN relaxation (324 atoms): 15 s on one H100.", "r²SCAN single point, with a search for lower electronic states, in the DFT code, 2 runs (324 atoms): 81 to 87 s each on one H100."]}